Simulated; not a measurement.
{"formula": "Ca4Ag2Ga", "space_group": "R-3m", "property": "relaxed structure and formation energy", "method": {"name": "r²SCAN", "program": "dft", "known_error": "On alloys and other crystals with few anions or none in our tests, it missed measured formation enthalpies by 0.05 eV per atom and volumes by 1.5% on average. Its competing phases and elements may have used any of our builds. Put on one zero, their energies agreed within 0.13 meV per atom in nine of ten, but about one magnetic run in fifty ended in another state."}, "notes": ["A learned potential took the relaxation's first steps, and DFT finished it. No distortion of lower symmetry was looked for, except any that an order of spins or orbitals brings, so the crystal may be unstable against one.", "The hull is built from a list of measured and predicted phases of these elements, in the same method. Most of those were relaxed by a learned potential and then loosely by DFT, which in a few left the potential's cell as it was.", "In our tests the cohesive energies of 22 transition metals missed by 0.4 eV per atom on average, and a compound carries its elements' errors in proportion.", "The states at the Fermi level are averaged over about 0.1 eV.", "A label such as Ca1 counts that element's sites, in the structure's order.", "The formation energy is relative to fcc Ca, fcc Ag and α-Ga.", "Our list of phases has no other structure of this formula, so none was compared."], "structure": {"cell": {"a": 5.186, "c": 25.266}, "sites": [["Ca", "6c", 0, 0, 0.1243], ["Ca", "6c", 0, 0, 0.3747], ["Ag", "6c", 0, 0, 0.2517], ["Ga", "3a", 0, 0, 0]], "relaxed_in": "r²SCAN", "before_relaxation": {"source": "a calculated one from the Alexandria database", "space_group": "R-3m", "cell": {"a": 5.238, "c": 25.288}, "sites": [["Ca", "6c", 0, 0, 0.1244], ["Ca", "6c", 0, 0, 0.3748], ["Ag", "6c", 0, 0, 0.2508], ["Ga", "3a", 0, 0, 0]]}}, "values": {"formation_energy_eV_per_atom": -0.294, "energy_above_hull_meV_per_atom": 55, "cohesive_energy_eV_per_atom": 2.71, "band_gap_eV": 0.0, "states_at_fermi_level_per_eV_per_atom": 0.58, "unenhanced_sommerfeld_coefficient_mJ_per_K2_per_mol_of_atoms": 1.36, "density_g_per_cm3": 3.77, "volume_Å3_per_atom": 28.02, "magnetic_order": "none", "dimensions_of_bonding": 3, "is_polar": false, "nearest_neighbours_Å": {"Ca–Ag": 3.11, "Ca–Ga": 3.14}, "neighbours": {"Ca1": "1 Ga at 3.14 Å, 4 Ag (3 at 3.18 and 1 at 3.22 Å) and 6 Ca (3 at 3.65 and 3 at 3.68 Å)", "Ca2": "4 Ag (1 at 3.11 and 3 at 3.16 Å), 3 Ga at 3.17 Å and 6 Ca at 3.65 Å", "Ag": "8 Ca at 3.11 to 3.22 Å", "Ga": "8 Ca (2 at 3.14 and 6 at 3.17 Å)"}, "shortest_distances_of_other_pairs_Å": {"Ag–Ga": 3.64}, "lowest_mixture_of_other_formulas": [{"formula": "CaAg", "space_group": "Pnma", "share_of_atoms": 0.571, "formation_energy_eV_per_atom": -0.308, "structure_is_by_analogy": true}, {"formula": "Ca28Ga11", "space_group": "Imm2", "share_of_atoms": 0.309, "formation_energy_eV_per_atom": -0.362, "structure_is_from": "the Materials Project"}, {"formula": "Ca8Ga7", "space_group": "P2_13", "share_of_atoms": 0.119, "formation_energy_eV_per_atom": -0.519, "structure_is_by_analogy": true}], "energy_above_that_mixture_meV_per_atom": 55}, "notes_on_the_results": {"notes": ["The CaAg in the mixture lies 2 meV per atom below a measured form, which is in space group Cmcm (COD 1509163).", "No moments survive from a start with parallel spins."]}, "run_times": {"relaxation_and_ground_state": ["The learned potential PET-MAD, first guess at the structure, which DFT may not use (7 atoms): 13 s on 4 vCPUs (AMD EPYC).", "r²SCAN single point, 4 runs (7 atoms): from 8 s (49 k-points, spin-polarised) to 14 s (500 k-points) on 4 vCPUs (AMD EPYC), summing to 42 s.", "r²SCAN relaxation (7 atoms, 196 k-points, 4 steps): 14 s on 4 vCPUs (AMD EPYC).", "r²SCAN single point with band energies (7 atoms, 256 k-points, bands at 150 k-points): 7 s on 16 vCPUs (AMD EPYC).", "Together these used 6.5 vCPU-minutes."]}}